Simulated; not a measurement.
{"formula": "Ca2CuAs2", "space_group": "C2/m", "property": "band gap", "method": {"name": "HSE06, without phonons or spin–orbit coupling", "program": "dft", "known_error": "In our tests HSE06 closed several narrow gaps, of up to 0.3 eV, and an optical one of 0.75 eV. A zero can also be false where the real crystal has a lower symmetry."}, "structure": {"cell": {"a": 10.995, "b": 4.134, "c": 10.449, "beta": 111.52}, "sites": [["Ca", "4i", 0.0875, 0, 0.4072], ["Ca", "4i", 0.3065, 0, 0.8518], ["Cu", "4i", 0.4206, 0, 0.1803], ["As", "4i", 0.0506, 0, 0.9107], ["As", "4i", 0.3378, 0, 0.3593]], "relaxed_in": "r²SCAN", "starting_structure": "a calculated one from the Alexandria database"}, "values": {"band_gap_eV": 0.0}, "ground_state": {"method": "r²SCAN", "program": "dft", "energy_above_hull_meV_per_atom": 87, "band_gap_eV": 0.0, "magnetic_order": "none"}, "notes_on_the_results": {"notes": ["The bands touch, cross or nearly do, so any gap is under 0.05 eV.", "The band edges aren't followed once the gap has closed, so how far the bands overlap or have crossed is unknown."]}, "run_times": {"this_property": ["HSE06 single point with band energies (10 atoms, 100 k-points, bands at 4 k-points): 71 s on 16 vCPUs (Intel Xeon)."]}}